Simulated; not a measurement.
{"material": "amorphous B₄₁Zn₃₀Si₂₉ oxide", "family": "silicate glasses and oxynitrides", "design": {"base": "B", "second": "Zn", "second_percent": 30, "third": "Si", "third_percent": 29, "fourth": null, "fourth_percent": 0, "nitrogen": 0}, "nominal_atomic_percent": {"B": 16.43, "O": 59.92, "Si": 11.62, "Zn": 12.02}, "method": "One cell of this glass, which learned potentials quenched from the melt and DFT then relaxed. One cell's values scatter about the glass's. Springs kept the hot anions from pairing. So fast a quench leaves more disorder than a real glass has, and the composition may really crystallise or unmix. VASP then calculated the cells in r²SCAN+rVV10 at one k-point, without spin. A cell counts as relaxed if no force is over 0.15 eV/Å. A learned potential proposes how the ions follow a strain or a field, and directions in which it slides are pinned. That can leave one cell's modulus a fifth too high. The moduli are Voigt's averages, an upper bound. Neighbours are counted within 1.32 times the cation's usual distance to its three nearest anions, and their means are over the cations. The mean bond length averages each kind of bond's median. The formation energy is from the elements' crystals and molecules, whose runs had their own cutoff and k-meshes, with no correction. The electrons' responses are plain r²SCAN's. The spectrum is of independent electrons on a finer mesh, with the empty bands raised by HSE06's shift. Tauc's line is fitted where α is 30,000 to 200,000 per cm, and no gap is given where it ends well below the cells' lowest transitions. The index is at 633 nm, from ε∞ in a finite field, with that spectrum's dispersion.", "check_against_measurements": {"summary": "Against measurements on dense films and bulk glasses of oxides and oxynitrides, this method's mean error, and its root-mean-square error in a change, were: density 1% low and 5% (45 cases); Young's modulus 18% low and 21% (29 cases); index 1% high and 3% (34 cases); dielectric constant κ 3% low and 37% (76 cases); Tauc gap 13% low and 23% (31 cases, and 1 with no value). Over amorphous materials of all sorts, they were 1% high and 2% for 50 bond lengths, and 1% high and 13% for 53 coordination numbers. No formation energy or thermal conductivity was compared.", "properties": {"density": {"bar": "met", "least_change_taken_as_resolved": "12%"}, "Young's modulus": {"bar": "missed, with an error in a change of 21% (23% among films), against a bar of 11% and 64% for predicting no change", "least_change_taken_as_resolved": "26%"}, "refractive index": {"bar": "missed, with an error in a change of 4.1% among films, against a bar of 3.5% and 19% for predicting no change", "least_change_taken_as_resolved": "7%"}, "dielectric constant κ": {"bar": "missed, with an error in a change of 37% (45% among films), against a bar of 15% and 90% for predicting no change", "least_change_taken_as_resolved": "57%"}, "Tauc gap": {"bar": "missed, with an error in a change of 23%, against a bar of 9% and 39% for predicting no change", "least_change_taken_as_resolved": "26%"}, "mean bond length": {"bar": "missed, with an error in a change of 2.7% among films, against a bar of 2% and 22% for predicting no change", "least_change_taken_as_resolved": "4%"}, "mean coordination number": {"bar": "missed, with an error in a change of 13% (15% among films), against a bar of 10% and 69% for predicting no change", "least_change_taken_as_resolved": "17%"}}}, "atoms_in_the_cell": {"B": 16, "O": 58, "Si": 11, "Zn": 12}, "density_g_per_cm3": 2.989, "youngs_modulus_gpa": 46.059, "mean_coordination": 3.667, "mean_bond_length_angstrom": 1.662, "formation_energy_ev_per_atom": -2.396, "bulk_modulus_gpa": 33.9, "shear_modulus_gpa": 18.083, "failures": [], "structure_from_the_learned_potential": {"cubic_cell_side_angstrom": 10.8, "positions_angstrom": {"B": [[3.401, 5.122, 4.158], [9.22, 3.787, 5.061], [3.74, 0.657, 6.138], [5.07, 4.147, 2.243], [6.677, 2.358, 7.266], [0.019, 7.56, 1.183], [6.716, 0.624, 5.526], [2.704, 1.049, 9.534], [5.692, 5.622, 8.022], [8.362, 0.666, 1.55], [1.624, 9.136, 1.921], [3.254, 0.15, 2.224], [6.388, 0.675, 0.521], [10.663, 2.07, 6.057], [6.514, 8.929, 5.963], [10.621, 10.266, 6.195]], "O": [[2.443, 2.39, 9.885], [3.329, 0.024, 4.992], [2.569, 8.518, 0.969], [5.653, 7.95, 5.55], [1.84, 8.633, 9.181], [3.42, 2.048, 6.213], [9.575, 2.485, 5.376], [9.254, 6.934, 7.308], [0.032, 0.783, 6.425], [4.399, 10.161, 2.144], [6.614, 3.48, 6.545], [2.451, 5.836, 3.409], [4.599, 5.784, 4.539], [1.802, 3.323, 1.5], [7.075, 1.084, 6.744], [9.58, 4.797, 5.935], [3.853, 3.946, 3.153], [9.167, 4.477, 8.578], [7.066, 0.122, 1.711], [0.601, 5.607, 7.814], [0.535, 6.743, 4.936], [4.444, 0.064, 7.105], [4.34, 7.907, 10.119], [2.752, 4.532, 5.407], [8.199, 3.858, 0.169], [0.293, 8.895, 1.471], [7.841, 7.833, 9.459], [9.378, 1.941, 9.478], [6.328, 2.262, 8.59], [5.5, 4.994, 9.199], [1.994, 10.516, 2.137], [6.371, 1.44, 4.485], [10.445, 7.135, 10.777], [0.131, 3.844, 10.376], [8.971, 10.76, 0.445], [6.211, 3.811, 2.839], [0.221, 6.639, 2.237], [3.754, 0.388, 10.039], [7.363, 8.725, 7.014], [4.626, 5.951, 7.214], [9.803, 9.678, 5.332], [0.88, 2.948, 6.406], [3.089, 7.486, 5.906], [6.907, 6.134, 7.638], [0.476, 1.32, 0.32], [10.426, 10.242, 9.298], [8.888, 1.716, 2.079], [6.262, 10.504, 10.318], [1.829, 8.421, 3.311], [8.471, 4.062, 3.992], [1.837, 2.56, 4.048], [6.055, 1.926, 0.533], [2.441, 6.242, 10.225], [4.89, 4.527, 0.991], [6.581, 10.068, 5.209], [1.835, 0.474, 8.635], [3.569, 1.503, 2.345], [0.639, 9.423, 7.022]], "Si": [[2.269, 2.963, 5.575], [2.698, 2.798, 2.726], [1.236, 6.884, 3.467], [9.85, 5.354, 7.399], [1.044, 9.871, 8.544], [4.562, 6.788, 5.819], [10.079, 0.693, 10.259], [1.249, 2.734, 0.113], [9.337, 3.533, 9.893], [2.716, 7.841, 10.309], [7.777, 7.441, 7.939]], "Zn": [[5.262, 0.652, 8.701], [8.057, 3.449, 2.15], [6.598, 3.454, 4.687], [10.058, 7.886, 5.7], [5.649, 0.338, 3.181], [1.786, 6.088, 6.378], [4.51, 9.614, 0.238], [2.824, 9.087, 4.865], [4.339, 5.8, 10.49], [0.606, 5.849, 9.827], [6.257, 3.469, 10.18], [7.914, 9.42, 10.275]]}}, "structure_relaxed_by_dft": {"cubic_cell_side_angstrom": 10.683, "positions_angstrom": {"B": [[3.367, 5.079, 4.079], [9.115, 3.816, 4.996], [3.838, 0.639, 6.055], [4.998, 4.085, 2.183], [6.624, 2.388, 7.23], [10.592, 7.541, 1.184], [6.738, 0.712, 5.466], [2.71, 1.023, 9.388], [5.636, 5.513, 7.857], [8.338, 0.579, 1.634], [1.54, 9.084, 1.909], [3.234, 0.148, 2.19], [6.385, 0.576, 0.62], [10.545, 2.086, 5.99], [6.459, 8.898, 5.907], [10.468, 10.17, 6.046]], "O": [[2.435, 2.375, 9.715], [3.55, 0.033, 4.839], [2.439, 8.46, 0.922], [5.605, 7.931, 5.455], [1.786, 8.463, 9.001], [3.412, 1.994, 6.188], [9.462, 2.513, 5.317], [9.157, 6.934, 7.301], [0.047, 0.788, 6.308], [4.343, 9.995, 2.14], [6.466, 3.516, 6.52], [2.395, 5.765, 3.328], [4.556, 5.778, 4.43], [1.746, 3.28, 1.477], [7.121, 1.155, 6.682], [9.443, 4.822, 5.882], [3.802, 3.905, 3.105], [9.012, 4.446, 8.49], [7.055, 0.003, 1.818], [0.591, 5.57, 7.769], [0.502, 6.658, 4.894], [4.528, 0.022, 7.021], [4.264, 7.773, 10.002], [2.749, 4.488, 5.343], [8.097, 3.822, 0.205], [0.182, 8.871, 1.5], [7.58, 7.64, 9.427], [9.23, 1.898, 9.358], [6.284, 2.237, 8.551], [5.461, 4.917, 9.052], [1.948, 10.446, 2.134], [6.313, 1.507, 4.447], [10.177, 7.152, 10.653], [0.108, 3.8, 10.24], [8.904, 10.593, 0.463], [6.148, 3.859, 2.793], [0.161, 6.584, 2.19], [3.748, 0.374, 9.935], [7.25, 8.694, 7.003], [4.546, 5.897, 7.095], [9.613, 9.596, 5.213], [0.882, 2.953, 6.37], [3.04, 7.467, 5.825], [6.833, 6.059, 7.435], [0.492, 1.272, 0.254], [10.297, 10.102, 9.119], [8.877, 1.634, 2.142], [6.251, 10.299, 10.286], [1.764, 8.35, 3.274], [8.386, 4.094, 3.918], [1.831, 2.482, 4.027], [6.1, 1.839, 0.636], [2.344, 6.133, 10.169], [4.785, 4.367, 0.903], [6.602, 10.022, 5.126], [1.866, 0.426, 8.472], [3.56, 1.497, 2.259], [0.635, 9.301, 6.835]], "Si": [[2.275, 2.924, 5.543], [2.658, 2.748, 2.684], [1.183, 6.806, 3.422], [9.723, 5.343, 7.349], [1.034, 9.732, 8.367], [4.513, 6.77, 5.722], [9.952, 0.649, 10.111], [1.242, 2.699, 0.068], [9.194, 3.484, 9.785], [2.638, 7.733, 10.185], [7.638, 7.366, 7.881]], "Zn": [[5.316, 0.57, 8.657], [7.96, 3.329, 2.142], [6.508, 3.511, 4.648], [9.911, 7.812, 5.639], [5.597, 0.169, 3.307], [1.782, 6.036, 6.338], [4.499, 9.456, 0.243], [2.805, 9.048, 4.75], [4.259, 5.691, 10.306], [0.5, 5.817, 9.784], [6.152, 3.407, 10.148], [7.936, 9.146, 10.318]]}}, "run_times": ["melt and quench on the learned potential PET-MAD-S 1.6 (with VASP's single points, to correct its pressure), 6 runs (97 to 100 atoms): 10,040 to 10,697 s each on 4 vCPUs (AMD EPYC).", "r²SCAN+rVV10 relaxation in VASP, 6 runs (97 to 100 atoms): 434 to 1,810 s each on 16 vCPUs (AMD EPYC, Intel Xeon).", "r²SCAN response to a field in VASP, 4 runs (97 to 100 atoms): 1,253 to 1,657 s each on 16 vCPUs (AMD EPYC).", "r²SCAN response to a field in VASP (again, by damped steps, as the Born charges had missed their sum rule) (100 atoms): 1,908 s on 16 vCPUs (AMD EPYC).", "r²SCAN+rVV10 force constants in VASP, 4 runs (97 to 100 atoms): 916 to 1,217 s each on 16 vCPUs (AMD EPYC, Intel Xeon).", "r²SCAN+rVV10 elastic constants in VASP, 6 runs (97 to 100 atoms): 1,823 to 2,943 s each on 16 vCPUs (AMD EPYC).", "HSE06 levels in VASP, 4 runs (97 to 100 atoms): 165 to 294 s each on 16 vCPUs (AMD EPYC).", "r²SCAN optical spectrum in VASP, 4 runs (97 to 100 atoms): 730 to 1,211 s each on 16 vCPUs (AMD EPYC)."]}